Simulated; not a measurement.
{"formula": "NaAuH2", "space_group": "R-3m", "property": "effective masses", "method": {"name": "r²SCAN without spin–orbit coupling or phonons, as the bare bands' conductivity masses, averaged over each edge's carriers at 300 K", "program": "The DFT code and BoltzTraP2 26.3.1", "known_error": "In our tests against HSE06 with spin–orbit coupling, r²SCAN's mean masses were 8% off for the electrons of 12 semiconductors and 13% off for the holes of nine, which were mostly too light."}, "notes": ["A carrier's mass is the harmonic mean over directions.", "The distance to the next band is the least at one k-point, among the states within 0.1 eV of the edge.", "Spin–orbit coupling on its heavy atoms can change the masses markedly.", "Coordinates of k are in the reciprocal axes of the conventional cell.", "The remaining notes are on the crystal's structure and ground state.", "The gap in r²SCAN is typically 20 to 30% too narrow, by our tests.", "With spin–orbit coupling a gap in r²SCAN is usually too narrow, so it needn't be nearer the real one than the gap without."], "caution": "Some of these results are doubtful; see the notes after them.", "structure": {"cell": {"a": 3.647, "c": 15.051}, "sites": [["Na", "3a", 0, 0, 0], ["Au", "3b", 0, 0, 0.5], ["H", "6c", 0, 0, 0.3914]], "relaxed_in": "r²SCAN", "starting_structure": "a calculated one, made by putting other elements into a structure from the Materials Project or the Crystallography Open Database and relaxing it with the learned potential PET-OMat"}, "values": {"electron_mass_mₑ": 0.29, "electron_masses_by_direction_mₑ": {"in the ab plane": 0.21, "along c": 1.0}, "electron_density_of_states_mass_mₑ": 1.4, "effective_density_of_conduction_states_at_300_K_per_cm3": 4e+19, "conduction_bottom_at": "near k = (0.52, 0, 0.02)", "distance_to_the_next_conduction_band_eV": 3.59, "hole_mass_mₑ": 1.0, "hole_masses_by_direction_mₑ": {"in the ab plane": 0.72, "along c": 6.8}, "hole_density_of_states_mass_mₑ": 12, "effective_density_of_valence_states_at_300_K_per_cm3": 1e+21, "valence_top_at": "zone-boundary point k = (0, 0.5, 1)", "distance_to_the_next_valence_band_eV": 1.34}, "ground_state": {"method": "r²SCAN", "program": "dft", "energy_above_hull_meV_per_atom": 0, "magnetic_order": "none"}, "notes_on_the_results": {"notes": ["HSE06 puts the valence top near k = (0.14, 0.43, 1), so the holes' masses may differ from these."]}, "run_times": {"this_property": ["r²SCAN single point with band energies, 6 runs (4 atoms, 196 k-points): from 4 s (bands at 2 k-points) to 9 s (bands at 320 k-points) on 4 vCPUs (Intel Xeon), summing to 46 s.", "BoltzTraP2, band interpolation and Boltzmann transport (4 atoms, 2 bands, 625 irreducible k-points): 18 s on 4 vCPUs (AMD EPYC).", "Together these used 4.3 vCPU-minutes."]}}